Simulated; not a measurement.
{"formula": "Ni", "space_group": "Fm-3m", "property": "barrier to an atom's migration", "of": {"atom": "Ni", "mechanism": "vacancy", "path": "the easiest"}, "method": {"name": "r²SCAN in a supercell, on paths from nudged elastic bands in the learned potential PET-OMat", "program": "The DFT code, with UPET 0.3.1 and ASE 3.30 for the paths", "known_error": "For vacancies in eight pure metals in our tests, plain r²SCAN missed measured barriers by 0.12 eV on average."}, "notes": ["The barrier is the least energy, above the lowest form of one isolated vacancy, at which the hops that were found join into an endless path. The energy to make the vacancy, its binding to other defects, and zero-point motion are left out.", "The supercell has 64 atoms and repeats every 9.8 Å, with the crystal's lattice held. The vacancy is neutral, since the crystal is a metal.", "Each energy has its own size correction, for the strain between the defect and its periodic copies, which the potential finds in a cell of 256 atoms.", "Fixed settings of the search for hops, unless a run says otherwise: BFGS relaxes the defect's forms to 0.015 eV/Å or for 150 steps, whichever comes first. A band starts with 5 to 9 images between its ends, and has springs of 1 eV/Å² and the improved tangent. FIRE moves it to 0.3 eV/Å or for 25 steps, and then, with its top image climbing and looser limits for the others, to 0.04 eV/Å or for 80 steps. A band that passes a resting place is split there. A top image that hasn't settled is then moved on its own, by BFGS. A hop is given up if its ends relax to other places, if over 0.12 eV/Å is left on its top image, or if an atom jumps over 2.2 Å between images. In a larger cell BFGS relaxes each form and saddle to 0.01 eV/Å or for 110 steps, with a saddle kept from moving along its band. Any band still running 120 minutes into the search is stopped, and so is any relaxation at 180 minutes.", "Fixed settings of DFT's correction of a hop: it takes up to 10 quasi-Newton steps, which start from the potential's force constants and move no atom over 0.2 Å. They end once the next is predicted to change the energy by under 0.02 eV, or 0.06 after the last that is allowed, and that change is added. A saddle whose first forces reach 0.15 eV/Å (rms) is also tested by a step off it.", "The remaining notes are on the crystal's structure and ground state.", "r²SCAN can give a metal moments that are too large, or that the real one lacks, and can choose the wrong order."], "caution": "Some of these results are doubtful; see the notes after them.", "values": {"barrier_eV": 1.15, "path_crosses_the_crystal": "in all three directions", "hops_calculated_in_DFT": [{"between": "two Ni sites", "length_Å": 2.46, "direction": "along ⟨110⟩", "saddle_above_the_lowest_form_eV": 1.15}], "neighbours_of_the_moving_atom": {"at_the_limiting_saddle": "8 Ni at 2.28 to 2.65 Å", "nearest_other_atom_there": "Ni at 3.20 Å", "nearest_Ni_there_had_they_not_moved": "2.13 to 2.75 Å", "nearest_Ni_when_it_is_on_its_lattice_site": "12 at 2.46 Å"}, "size_correction_in_the_barrier_eV": 0.06, "by_the_learned_potential_alone": {"barrier_eV": 1.19, "energies_along_the_limiting_hop_without_size_correction_eV": [0.0, 0.29, 0.86, 1.13, 0.9, 0.32, 0.0], "limiting_hop_bows_by_Å": 0.0}}, "structure": {"cell": {"a": 3.478}, "sites": [["Ni", "4a", 0, 0, 0]], "relaxed_in": "r²SCAN", "starting_structure": "a measured one from the Crystallography Open Database"}, "measured": ["The measured activation energy for migration of its Ni atoms is 1.1 eV, for migration of a single vacancy, by positron annihilation and tracer self-diffusion (Smedskjaer et al., 1982).", "An activation energy can include the energy of making or freeing the defect that moves, and is a mean over the paths that are taken."], "ground_state": {"method": "r²SCAN", "program": "dft", "energy_above_hull_meV_per_atom": 0, "magnetic_order": "ferromagnetic"}, "notes_on_the_results": {"notes": ["The potential's own values, the neighbours at the saddle and the size corrections come from structures that the learned potential PET-OMat relaxed and DFT didn't. The potential was trained on PBE.", "For the vacancy and the saddle, DFT's energy is that of a structure which the potential relaxed and DFT didn't, since DFT's forces on it were already small.", "The supercell's net moment is 47.2 μB with the vacancy at rest, and 47.1 at the saddle, where the moving Ni has 1.0. Each was started from one pattern of spins, and other states of the spins or orbitals, which weren't searched, could shift the barrier.", "On the potential's vacancy and saddle, r²SCAN found forces of 0.04 eV/Å (rms), so small that the energy to be gained by relaxing was only estimated.", "For such a defect a potential can be much farther from DFT than for a simple ion in a salt. To the potential this lattice is squeezed, with a mean pressure of 5.1 GPa, which can shift its own values. PET-OMat takes no spins as input, and learned mostly from parallel ones.", "In the supercell the potential has 1.13 eV for the saddle that limits its own easiest path, and on the same structures, with no atom moved, a second potential, MACE-MPA-0, has 1.09 eV.", "The search follows a limited number of forms and hops, and can miss a lower path. Of 2 candidate hops, 1 was followed to a saddle.", "The remaining notes are on the crystal's structure and ground state.", "Only estimates put some other structures of this formula higher, so one may still be lower. They rest partly on a stored DFT result in the DFT code's r²SCAN, and partly on a structure that a learned potential relaxed, and DFT didn't."]}, "run_times": {"this_property": ["The learned potential PET-OMat, relaxations and nudged elastic bands for a vacancy's hops (63 atoms, at least 1 path, minima and saddles relaxed again with 255 atoms): 41 s on 16 vCPUs (AMD EPYC).", "The learned potential PET-OMat, finite-difference Hessian to precondition DFT's steps, 2 runs (63 atoms): 32 to 33 s each on 4 vCPUs (AMD EPYC).", "r²SCAN single point, 2 runs (63 atoms, 5×5×5 k-mesh, spin-polarised): 4.6 to 17 min each on 16 vCPUs (Intel Xeon).", "Together these used 5.9 vCPU-hours."]}}